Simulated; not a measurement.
{"formula": "Ca6Pd3Cu", "space_group": "P2_1/m", "property": "electric field gradients and quadrupole couplings", "method": {"name": "r²SCAN", "program": "our DFT code", "known_error": "In our tests on 74 crystals, 83 quadrupole couplings of various elements lay typically 10% from the measured ones, and within 25% four times in five, though small ones can be far off."}, "notes": ["The gradients are for atoms at rest. Vzz is the tensor's principal value of largest size. A coupling is the size of eQVzz/h, for the isotope's tabulated quadrupole moment Q (Stone, IAEA, INDC(NDS)-0833, 2021). A site's number counts its element's sites in the structure's order."], "caution": "Some of these results are doubtful; see the notes after them.", "values": {"sites": {"Ca1": {"Vzz_1e21_V_per_m2": 0.73, "asymmetry": 0.16, "isotope": "43Ca", "quadrupole_coupling_size_MHz": 0.72, "highest_NQR_line_MHz": 0.154}, "Ca2": {"Vzz_1e21_V_per_m2": -1.23, "asymmetry": 0.26, "isotope": "43Ca", "quadrupole_coupling_size_MHz": 1.21, "highest_NQR_line_MHz": 0.257}, "Ca3": {"Vzz_1e21_V_per_m2": 2.46, "asymmetry": 0.28, "isotope": "43Ca", "quadrupole_coupling_size_MHz": 2.42, "highest_NQR_line_MHz": 0.515}, "Ca4": {"Vzz_1e21_V_per_m2": -1.94, "asymmetry": 0.66, "isotope": "43Ca", "quadrupole_coupling_size_MHz": 1.91, "highest_NQR_line_MHz": 0.391}, "Ca5": {"Vzz_1e21_V_per_m2": 2.9, "asymmetry": 0.07, "isotope": "43Ca", "quadrupole_coupling_size_MHz": 2.86, "highest_NQR_line_MHz": 0.614}, "Ca6": {"Vzz_1e21_V_per_m2": 2.72, "asymmetry": 0.14, "isotope": "43Ca", "quadrupole_coupling_size_MHz": 2.68, "highest_NQR_line_MHz": 0.573}, "Pd1": {"Vzz_1e21_V_per_m2": -5.49, "asymmetry": 0.89, "isotope": "105Pd", "quadrupole_coupling_size_MHz": 87.6, "highest_NQR_line_MHz": 23.6}, "Pd2": {"Vzz_1e21_V_per_m2": 7.56, "asymmetry": 0.36, "isotope": "105Pd", "quadrupole_coupling_size_MHz": 121, "highest_NQR_line_MHz": 35.3}, "Pd3": {"Vzz_1e21_V_per_m2": 2.98, "asymmetry": 0.77, "isotope": "105Pd", "quadrupole_coupling_size_MHz": 47.6, "highest_NQR_line_MHz": 13.1}, "Cu": {"Vzz_1e21_V_per_m2": -3.27, "asymmetry": 0.69, "Vzz_axis": "towards a neighbouring Pd", "isotope": "63Cu", "quadrupole_coupling_size_MHz": 17.4, "highest_NQR_line_MHz": 9.34}}}, "structure": {"cell": {"a": 10.707, "b": 4.187, "c": 13.086, "beta": 111.33}, "sites": [["Ca", "2e", 0.0189, 0.25, 0.3914], ["Ca", "2e", 0.0687, 0.25, 0.9075], ["Ca", "2e", 0.3921, 0.25, 0.5775], ["Ca", "2e", 0.6559, 0.25, 0.1962], ["Ca", "2e", 0.6597, 0.25, 0.9036], ["Ca", "2e", 0.7519, 0.25, 0.6744], ["Pd", "2e", 0.1573, 0.25, 0.1594], ["Pd", "2e", 0.4056, 0.25, 0.9678], ["Pd", "2e", 0.8033, 0.25, 0.47], ["Cu", "2e", 0.4123, 0.25, 0.2783]], "relaxed_in": "r²SCAN", "starting_structure": "a calculated one from the Alexandria database"}, "ground_state": {"method": "r²SCAN", "program": "our DFT code", "energy_above_hull_meV_per_atom": 87, "magnetic_order": "none"}, "notes_on_the_results": {"notes": ["By Löwdin's projections, Cu's d orbitals hold 9.79 electrons, and dxy + dx²−y² − (dxz + dyz)/2 − dz² is 0.00, with z along the axis of Vzz. These counts move charge from anions to cations, so they compare only between sites with like neighbours, and to about 0.03 electron. A positive imbalance makes Vzz more positive, but uneven p orbitals, which aren't counted, often outweigh it.", "The gradient at Pd1, Pd2 and Pd3 is what is left of large parts that cancel. In our repeats of gradients over 0.3 × 10²¹ V/m² that passed our other checks, our DFT code's and VASP's sizes differed by over a quarter at 3 of 36 sites of Pd and 12 of 55 of Pt.", "At Ca1, Ca2, Ca3, Ca4, Ca5, Ca6, Pd1, Pd2 and Pd3, a coarser mesh of k-points may change the gradient by up to a quarter, or by 0.04 × 10²¹ V/m² where it is small.", "Where the asymmetry is near 1, Vzz's sign and axis say little."]}, "run_times": {"this_property": ["Our DFT code, r²SCAN single point with electric field gradients, 2 runs (20 atoms): 41 s (168 k-points) and 81 s (360 k-points) on 16 vCPUs (Intel Xeon).", "Our DFT code, r²SCAN single point (20 atoms, 168 k-points): 50 s on 16 vCPUs (Intel Xeon).", "Together these used 46 vCPU-minutes."]}}